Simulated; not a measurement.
{"formula": "YVF7", "space_group": "P2_1/c", "property": "Bader charges", "method": {"name": "r²SCAN+U (U = 1 eV on V), with Bader's analysis of the density", "program": "our DFT code", "known_error": "In our tests on over 100 crystals, our DFT code's and VASP's mean charges of an element differed by 0.01 e in the median, and by about 0.3 e at most, in perchlorates, where our DFT code's match a calculation with all the electrons."}, "notes": ["Sites are numbered by element in the order of the structure's list, and are given only where an element's atoms differ by 0.05 e or more.", "A Bader charge is not an oxidation state: in a salt it's usually smaller, and in an alloy it also counts how the atoms share the space.", "Our own script averages the atoms' charges, and gives any maximum of the density on a bond between two like atoms of a non-metal or metalloid to those atoms.", "The remaining notes are on the crystal's structure and ground state.", "In our tests on five chlorides and bromides, the gap in r²SCAN with a U was up to 1.5 eV too narrow. We have tested no fluoride, whose gap may be several eV too narrow.", "r²SCAN+U can choose the wrong magnetic order, or give one to a crystal that really has none.", "A U can give moments to a compound with one d electron that really has none, as it does the metal SrVO₃, and VO₂, whose ions really pair."], "caution": "The crystal's structure or ground state is in some doubt; see the notes after the results.", "structure": {"cell": {"a": 8.703, "b": 5.419, "c": 11.654, "beta": 117.06}, "sites": [["Y", "4e", 0.1919, 0.2412, 0.2693], ["V", "4e", 0.2734, 0.7468, 0.0448], ["F", "4e", 0.0308, 0.589, 0.7291], ["F", "4e", 0.0435, 0.7411, 0.9533], ["F", "4e", 0.2527, 0.5472, 0.1691], ["F", "4e", 0.2684, 0.0242, 0.1374], ["F", "4e", 0.2858, 0.038, 0.4568], ["F", "4e", 0.2937, 0.5523, 0.4232], ["F", "4e", 0.4945, 0.2347, 0.3616]], "relaxed_in": "r²SCAN+U (U = 1 eV on V)", "starting_structure": "a guess, made by putting other elements into another crystal's structure, and relaxing or resizing it with learned potentials"}, "values": {"mean_charges_e": {"Y": 2.45, "V": 2.48, "F": -0.7}, "charges_of_unlike_sites_e": {"F1": -0.79, "F2": -0.64, "F3": -0.72, "F4": -0.7, "F5": -0.71, "F6": -0.7, "F7": -0.66}, "mean_basin_volumes_Å3": {"Y": 11.8, "V": 6.4, "F": 14.4}}, "ground_state": {"method": "r²SCAN+U", "program": "our DFT code", "energy_above_hull_meV_per_atom": 0, "magnetic_order": "ferromagnetic", "kind_of_order_is_decided_in_this_method": false}, "notes_on_the_results": {"notes": ["The basins leave out 3% of the cell, where the density is under 0.001 electrons per bohr³.", "The remaining notes are on the crystal's structure and ground state.", "The magnetic order is undecided, since the lowest states are too close to rank with confidence.", "The gap depends on the order: in r²SCAN+U and on the same k-points, another state, with opposed spins and no net moment, has a gap that is 0.11 eV wider."]}, "run_times": {"this_property": ["Our DFT code, r²SCAN+U single point with Bader charges (36 atoms, 96 k-points, spin-polarised): 83 s on 16 vCPUs (AMD EPYC)."]}}